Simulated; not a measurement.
{"material": "amorphous Hf₈₂Al₁₈ oxide", "family": "amorphous high-κ oxides", "design": {"base": "Hf", "second": "Al", "second_percent": 18, "third": null, "third_percent": 0, "fourth": null, "fourth_percent": 0, "nitrogen": 0}, "nominal_atomic_percent": {"Al": 6.19, "Hf": 28.18, "O": 65.64}, "method": "One cell of this glass, which learned potentials quenched from the melt and DFT then relaxed. One cell's values scatter about the glass's. Springs kept the hot anions from pairing. So fast a quench leaves more disorder than a real glass has, and the composition may really crystallise or unmix. VASP then calculated the cells in r²SCAN+rVV10 at one k-point, without spin. A cell counts as relaxed if no force is over 0.15 eV/Å. A learned potential proposes how the ions follow a strain or a field, and directions in which it slides are pinned. That can leave one cell's modulus a fifth too high. The moduli are Voigt's averages, an upper bound. Neighbours are counted within 1.32 times the cation's usual distance to its three nearest anions, and their means are over the cations. The mean bond length averages each kind of bond's median. The formation energy is from the elements' crystals and molecules, whose runs had their own cutoff and k-meshes, with no correction. The electrons' responses are plain r²SCAN's. The spectrum is of independent electrons on a finer mesh, with the empty bands raised by HSE06's shift. Tauc's line is fitted where α is 30,000 to 200,000 per cm, and no gap is given where it ends well below the cells' lowest transitions. The index is at 633 nm, from ε∞ in a finite field, with that spectrum's dispersion.", "check_against_measurements": {"summary": "Against measurements on dense films and bulk glasses of oxides and oxynitrides, this method's mean error, and its root-mean-square error in a change, were: density 1% low and 5% (45 cases); Young's modulus 18% low and 21% (29 cases); index 1% high and 3% (34 cases); dielectric constant κ 3% low and 37% (76 cases); Tauc gap 13% low and 23% (31 cases, and 1 with no value). Over amorphous materials of all sorts, they were 1% high and 2% for 50 bond lengths, and 1% high and 13% for 53 coordination numbers. No formation energy or thermal conductivity was compared.", "properties": {"density": {"bar": "met", "least_change_taken_as_resolved": "12%"}, "Young's modulus": {"bar": "missed, with an error in a change of 21% (23% among films), against a bar of 11% and 64% for predicting no change", "least_change_taken_as_resolved": "26%"}, "refractive index": {"bar": "missed, with an error in a change of 4.1% among films, against a bar of 3.5% and 19% for predicting no change", "least_change_taken_as_resolved": "7%"}, "dielectric constant κ": {"bar": "missed, with an error in a change of 37% (45% among films), against a bar of 15% and 90% for predicting no change", "least_change_taken_as_resolved": "57%"}, "Tauc gap": {"bar": "missed, with an error in a change of 23%, against a bar of 9% and 39% for predicting no change", "least_change_taken_as_resolved": "26%"}, "mean bond length": {"bar": "missed, with an error in a change of 2.7% among films, against a bar of 2% and 22% for predicting no change", "least_change_taken_as_resolved": "4%"}, "mean coordination number": {"bar": "missed, with an error in a change of 13% (15% among films), against a bar of 10% and 69% for predicting no change", "least_change_taken_as_resolved": "17%"}}}, "atoms_in_the_cell": {"Al": 6, "Hf": 28, "O": 65}, "density_g_per_cm3": 8.5, "youngs_modulus_gpa": 158.383, "mean_coordination": 6.029, "mean_bond_length_angstrom": 2.07, "formation_energy_ev_per_atom": -3.646, "static_dielectric_constant": 17.114, "refractive_index": 2.023, "tauc_gap_ev": 5.498, "bulk_modulus_gpa": 142.612, "shear_modulus_gpa": 60.226, "electronic_dielectric_constant": 3.983, "hse06_gap_between_levels_at_gamma_ev": 5.392, "failures": [], "structure_from_the_learned_potential": {"cubic_cell_side_angstrom": 10.711, "positions_angstrom": {"Al": [[1.311, 0.863, 8.797], [3.968, 2.155, 9.913], [0.71, 8.746, 6.896], [10.087, 3.587, 8.136], [7.327, 3.68, 5.934], [0.908, 6.083, 8.446]], "Hf": [[7.744, 10.227, 8.802], [10.406, 9.068, 0.583], [5.148, 1.911, 3.793], [4.46, 4.44, 7.146], [10.018, 0.23, 3.14], [9.724, 1.947, 0.278], [7.124, 0.158, 5.291], [4.404, 0.137, 7.382], [1.188, 5.618, 2.472], [8.992, 5.328, 0.233], [1.234, 8.658, 3.779], [3.244, 7.228, 6.956], [3.061, 8.809, 1.075], [9.541, 3.428, 3.363], [6.523, 7.147, 6.261], [8.657, 7.352, 8.603], [5.939, 6.961, 0.883], [10.527, 0.981, 6.244], [2.303, 3.271, 4.665], [2.139, 1.354, 1.509], [3.317, 5.095, 10.402], [6.43, 3.524, 1.193], [5.116, 8.591, 3.638], [7.049, 2.633, 8.83], [4.62, 5.313, 4.136], [9.649, 6.064, 5.74], [6.84, 10.362, 1.725], [8.783, 7.129, 2.822]], "O": [[0.272, 2.079, 7.993], [6.933, 2.21, 4.886], [6.076, 3.262, 7.231], [5.042, 6.318, 7.601], [3.992, 3.628, 8.904], [3.217, 9.049, 3.292], [3.386, 0.13, 0.678], [5.178, 5.008, 0.512], [0.841, 10.365, 7.572], [0.012, 6.804, 4.103], [8.571, 0.201, 6.714], [1.906, 8.237, 5.645], [2.885, 4.85, 3.205], [9.146, 0.08, 1.172], [3.893, 7.116, 0.139], [9.943, 7.787, 6.843], [6.214, 1.633, 1.974], [1.554, 1.871, 5.745], [9.9, 5.125, 2.151], [5.141, 8.914, 1.453], [4.607, 7.244, 5.187], [5.171, 6.684, 2.785], [0.774, 1.017, 10.471], [6.125, 5.104, 5.563], [8.075, 6.972, 4.737], [0.586, 4.147, 4.02], [3.106, 1.078, 8.7], [7.511, 4.073, 10.113], [6.84, 10.006, 10.487], [9.644, 7.261, 0.905], [1.465, 8.919, 10.557], [9.383, 9.132, 9.456], [8.07, 6.039, 7.162], [1.513, 7.669, 8.017], [4.251, 3.292, 5.241], [7.172, 8.507, 7.805], [8.538, 3.23, 7.36], [5.677, 2.26, 10.311], [7.265, 8.318, 2.298], [8.078, 10.63, 3.555], [1.693, 7.51, 2.141], [7.493, 6.758, 10.122], [9.735, 1.761, 4.526], [5.596, 10.573, 3.435], [3.052, 5.294, 5.878], [10.06, 3.686, 9.947], [8.479, 3.023, 1.597], [0.162, 10.115, 4.93], [8.504, 1.343, 9.473], [4.078, 8.975, 7.445], [8.695, 4.37, 4.915], [10.141, 6.197, 9.391], [0.098, 2.035, 2.139], [4.942, 0.682, 5.618], [2.972, 2.896, 0.434], [1.147, 10.3, 2.264], [9.987, 8.852, 2.777], [5.541, 3.833, 3.021], [1.583, 5.224, 0.593], [7.485, 5.658, 1.728], [2.618, 5.624, 8.543], [0.109, 4.973, 7.227], [6.159, 0.654, 8.103], [3.058, 1.958, 3.256], [6.413, 8.974, 5.295]]}}, "structure_relaxed_by_dft": {"cubic_cell_side_angstrom": 10.659, "positions_angstrom": {"Al": [[1.285, 0.765, 8.805], [3.923, 1.903, 10.058], [0.75, 8.654, 6.904], [10.026, 3.521, 8.102], [7.286, 3.683, 5.917], [0.96, 5.962, 8.444]], "Hf": [[7.736, 10.173, 8.735], [10.414, 9.043, 0.601], [5.083, 1.902, 3.8], [4.318, 4.346, 7.189], [9.95, 0.25, 3.131], [9.649, 1.95, 0.268], [7.065, 0.154, 5.268], [4.355, 0.127, 7.366], [1.17, 5.652, 2.407], [8.947, 5.312, 0.219], [1.23, 8.634, 3.758], [3.273, 7.176, 6.912], [3.052, 8.796, 0.997], [9.489, 3.431, 3.356], [6.531, 7.081, 6.217], [8.66, 7.312, 8.55], [5.892, 6.942, 0.839], [10.463, 0.977, 6.233], [2.258, 3.367, 4.689], [2.084, 1.407, 1.561], [3.31, 4.934, 10.368], [6.397, 3.504, 1.205], [5.11, 8.541, 3.601], [6.954, 2.616, 8.799], [4.608, 5.298, 4.121], [9.674, 6.001, 5.693], [6.802, 10.334, 1.701], [8.72, 7.126, 2.793]], "O": [[0.241, 1.996, 8.009], [6.868, 2.206, 4.893], [6.038, 3.353, 7.219], [5.032, 6.212, 7.535], [3.951, 3.423, 8.922], [3.192, 8.959, 3.209], [3.45, 0.333, 0.597], [5.167, 4.992, 0.483], [0.833, 10.277, 7.522], [0.076, 6.808, 4.046], [8.53, 0.17, 6.677], [1.93, 8.22, 5.625], [2.851, 4.883, 3.153], [9.104, 0.071, 1.153], [3.841, 7.082, 0.143], [9.933, 7.725, 6.794], [6.198, 1.629, 2.01], [1.5, 1.969, 5.761], [9.849, 5.115, 2.124], [5.102, 8.919, 1.407], [4.584, 7.21, 5.152], [5.153, 6.651, 2.744], [0.766, 1.059, 10.469], [6.158, 5.103, 5.445], [8.104, 6.947, 4.718], [0.545, 4.221, 4.029], [3.058, 0.982, 8.69], [7.479, 4.037, 10.077], [6.816, 9.94, 10.416], [9.575, 7.259, 0.882], [1.51, 9.06, 10.391], [9.375, 9.102, 9.408], [8.084, 5.979, 7.116], [1.55, 7.551, 7.998], [4.223, 3.286, 5.252], [7.175, 8.453, 7.742], [8.492, 3.16, 7.31], [5.656, 2.211, 10.324], [7.179, 8.304, 2.323], [8.024, 10.6, 3.533], [1.571, 7.576, 1.981], [7.46, 6.715, 10.052], [9.66, 1.767, 4.52], [5.545, 10.527, 3.433], [2.984, 5.262, 5.829], [10.018, 3.673, 9.899], [8.431, 3.01, 1.605], [0.216, 10.119, 4.86], [8.448, 1.348, 9.42], [4.133, 8.896, 7.439], [8.654, 4.355, 4.907], [10.123, 6.156, 9.343], [0.095, 2.063, 2.154], [4.877, 0.668, 5.597], [2.96, 2.931, 0.515], [1.147, 10.268, 2.203], [9.924, 8.843, 2.768], [5.466, 3.811, 2.997], [1.535, 5.236, 0.518], [7.444, 5.659, 1.719], [2.677, 5.477, 8.469], [0.143, 4.89, 7.205], [6.125, 0.666, 8.048], [2.997, 1.992, 3.292], [6.405, 8.906, 5.245]]}}, "run_times": ["melt and quench on the learned potential PET-MAD-S 1.6, 3 runs (99 atoms): 6,828 to 7,754 s each on 4 vCPUs (AMD EPYC).", "r²SCAN+rVV10 relaxation in VASP, 6 runs (99 atoms): 297 to 427 s each on 16 vCPUs (AMD EPYC, Intel Xeon).", "r²SCAN response to a field in VASP, 4 runs (99 atoms): 801 to 1,621 s each on 16 vCPUs (AMD EPYC, Intel Xeon).", "r²SCAN+rVV10 force constants in VASP, 4 runs (99 atoms): 491 to 1,129 s each on 16 vCPUs (AMD EPYC, Intel Xeon).", "r²SCAN+rVV10 elastic constants in VASP, 6 runs (99 atoms): 698 to 1,763 s each on 16 vCPUs (AMD EPYC, Intel Xeon).", "HSE06 levels in VASP, 4 runs (99 atoms): 146 to 291 s each on 16 vCPUs (AMD EPYC, Intel Xeon).", "r²SCAN optical spectrum in VASP, 4 runs (99 atoms): 432 to 995 s each on 16 vCPUs (AMD EPYC, Intel Xeon).", "melt and quench on the learned potential PET-MAD-S 1.6 (with VASP's single points, to correct its pressure), 3 runs (99 atoms): 4,969 to 6,350 s each on 4 vCPUs (AMD EPYC)."]}